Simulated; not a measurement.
{"formula": "Sr2Au3Zn5", "space_group": "P-4m2", "property": "Bader charges", "method": {"name": "r²SCAN, with Bader's analysis of the density", "program": "our DFT code", "known_error": "In our tests on over 100 crystals, our DFT code's and VASP's mean charges of an element differed by 0.01 e in the median, and by about 0.3 e at most, in perchlorates, where our DFT code's match a calculation with all the electrons."}, "notes": ["Sites are numbered by element in the order of the structure's list, and are given only where an element's atoms differ by 0.05 e or more.", "A Bader charge is not an oxidation state: in a salt it's usually smaller, and in an alloy it also counts how the atoms share the space.", "Our own script averages the atoms' charges, and gives any maximum of the density on a bond between two like atoms of a non-metal or metalloid to those atoms.", "Electrons between the atoms, as in an electride, count as an atom's unless the density has a maximum there.", "The values leave out spin–orbit coupling."], "structure": {"cell": {"a": 4.256, "c": 11.574}, "sites": [["Sr", "2g", 0, 0.5, 0.251], ["Au", "1a", 0, 0, 0], ["Au", "2g", 0, 0.5, 0.847], ["Zn", "1b", 0.5, 0.5, 0], ["Zn", "1c", 0.5, 0.5, 0.5], ["Zn", "1d", 0, 0, 0.5], ["Zn", "2g", 0, 0.5, 0.6237]], "relaxed_in": "r²SCAN", "starting_structure": "a calculated one from the Alexandria database"}, "values": {"mean_charges_e": {"Sr": 1.43, "Au": -0.79, "Zn": -0.1}, "charges_of_unlike_sites_e": {"Au1": -0.51, "Au2": -0.92, "Zn1": 0.39, "Zn2": -0.21, "Zn3": -0.21, "Zn4": -0.24}, "mean_basin_volumes_Å3": {"Sr": 18.8, "Au": 26.0, "Zn": 18.8}}, "ground_state": {"method": "r²SCAN", "program": "our DFT code", "energy_above_hull_meV_per_atom": 87, "magnetic_order": "none"}, "notes_on_the_results": {"notes": ["The remaining notes are on the crystal's structure and ground state.", "Another structure of this formula, one from Alexandria in space group Ibam, lies 68 meV per atom below the crystal."]}, "run_times": {"this_property": ["Our DFT code, r²SCAN single point with Bader charges (10 atoms, 384 k-points): 56 s on 4 vCPUs (Intel Xeon)."]}}